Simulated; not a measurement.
{"formula": "ZrNI", "space_group": "Pmmn", "property": "one free layer's structure and bands, and the energy to peel it off the crystal", "method": {"name": "r²SCAN+rVV10, with HSE06 for the gap that is marked so", "program": "dft", "known_error": "In our tests its exfoliation energies lay within the wide scatter of measurements for three crystals and 35% under the one measurement for a fourth, the gaps of 11 monolayers were on average a fifth narrower than tunnelling spectra give on a substrate (which itself narrows them), and the ionisation energies of three dichalcogenides were within 0.15 eV of the usual values on a substrate, so that with the narrow gaps their affinities came out 0.4 to 0.6 eV too large, while wide-gap BN's ionisation energy was 1.5 eV too small. Those tests were all without HSE06."}, "notes": ["The layer's other figures leave out spin–orbit coupling.", "The shortest contact between the crystal's layers is I–I.", "The layer was relaxed with about 14 Å of vacuum between its images, keeping its symmetry, and wasn't tested for distortions or unstable vibrations. Its cell is converged to about 0.3% by its stress, with any steps made between relaxations in fixed cells.", "The space group and the ground state are the bulk crystal's, as are the sizes of the errors in the later notes, though their warnings about the method hold for the layer too.", "The remaining notes are on the crystal's structure and ground state.", "The gap in r²SCAN+rVV10 is typically 20 to 30% too narrow, by our tests.", "With spin–orbit coupling a gap in r²SCAN+rVV10 is usually too narrow, so it needn't be nearer the real one than the gap without."], "caution": "Some of these results are doubtful; see the notes after them.", "values": {"exfoliation_energy_meV_per_Å2": 15.6, "exfoliation_energy_meV_per_atom": 40, "layer_band_gap_eV": 1.76, "layer_gap_is_direct": true, "layer_valence_top_at": "Γ", "layer_conduction_bottom_at": "Γ", "layer_band_gap_hse06_eV": 2.3, "layer_band_gap_with_spin_orbit_eV": 1.62, "layer_ionisation_energy_eV": 6.2, "layer_electron_affinity_eV": 4.44, "layer_magnetic_order": "none", "layer_thickness_between_outermost_nuclei_Å": 6.32, "layer_strain_when_freed_percent": 0.0, "layer_spacing_in_the_crystal_Å": 9.47, "shortest_contact_between_layers_Å": 4.21}, "structure": {"free_layer": {"layer_group_in_its_standard_setting": "pmmn", "cell": {"a": 3.746, "b": 4.1, "gamma": 90.0}, "columns": ["element", "x", "y", "height_Å"], "atoms": [["Zr", 0.75, 0.75, -0.856], ["Zr", 0.25, 0.25, 0.856], ["N", 0.75, 0.25, -0.232], ["N", 0.25, 0.75, 0.232], ["I", 0.25, 0.75, -3.158], ["I", 0.75, 0.25, 3.158]], "relaxed_in": "r²SCAN+rVV10"}, "bulk_crystal": {"origin_choice": 2, "cell": {"a": 3.746, "b": 4.1, "c": 9.475}, "sites": [["Zr", "2a", 0.25, 0.25, 0.0902], ["N", "2b", 0.25, 0.75, 0.0246], ["I", "2b", 0.25, 0.75, 0.6668]], "relaxed_in": "r²SCAN+rVV10", "starting_structure": "a calculated one from the Materials Project"}}, "ground_state": {"method": "r²SCAN+rVV10", "program": "dft", "energy_above_hull_meV_per_atom": 0, "magnetic_order": "none"}, "notes_on_the_results": {"notes": ["Where the edges lie is less sure than the gap, since other valleys may come close.", "In HSE06, by the DFT code, at the same positions and without spin–orbit coupling, the layer's gap is 2.30 eV, direct or nearly so. The crystal's gap in HSE06 is 2.19 eV.", "In the DFT code's r²SCAN+rVV10, the layer's gap is 1.62 eV with spin–orbit coupling and 1.76 eV without."]}, "run_times": {"this_property": ["r²SCAN+rVV10 single point, 6 runs (6 atoms): from 6 s (108 k-points) to 10 s (36 k-points, cell with vacuum) on 4 vCPUs (AMD EPYC), summing to 43 s.", "r²SCAN+rVV10 relaxation in a fixed cell, 3 runs (6 atoms, 36 k-points, cell with vacuum): from 7 s (3 steps) to 11 s (4 steps) on 4 vCPUs (AMD EPYC), summing to 28 s.", "r²SCAN+rVV10 single point with band energies, 4 runs (6 atoms): from 6 s (30 k-points, bands at 20 k-points) to 12 s (36 k-points, bands at 20 k-points, cell with vacuum) on 4 vCPUs (AMD EPYC), summing to 38 s.", "HSE06 single point with band energies, 2 runs (6 atoms): 17 s (30 k-points, bands at 4 k-points) and 18 s (64 k-points, bands at 1 k-point) on 16 vCPUs (AMD EPYC).", "r²SCAN+rVV10+SOC single point with band energies, 2 runs (6 atoms, 24 k-points, cell with vacuum): 7 s (bands at 12 k-points) and 7 s (with a search for the band edges over many further k-points) on 16 vCPUs (AMD EPYC).", "Together these used 20 vCPU-minutes."]}}